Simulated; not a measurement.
{"formula": "SmFeB4", "space_group": "Pbam", "property": "electric field gradients and quadrupole couplings", "method": {"name": "r²SCAN", "program": "our DFT code", "known_error": "In our tests on 74 crystals, none a known magnet or with a U, 83 quadrupole couplings lay typically 10% from the measured ones, but small ones can be far off, and in four salts with nearly degenerate d orbitals Fe's Mössbauer splittings were mostly 1.6 to 3 times too large."}, "notes": ["The gradients are for atoms at rest. Vzz is the tensor's principal value of largest size. A coupling is the size of eQVzz/h, for the isotope's tabulated quadrupole moment Q (Stone, IAEA, INDC(NDS)-0833, 2021). A site's number counts its element's sites in the structure's order.", "The gradients are those of the magnetic state, whose order, uneven filling of the orbitals or slight distortion can give a site a gradient or an asymmetry that the structure's symmetry forbids. Where it makes a site's atoms differ, the largest is given. An NQR line leaves out the hyperfine field of that order, which would split it.", "In our tests on five metals of lanthanides with 4f in the core, each relaxed in both codes, our DFT code's and VASP's gradients at atoms other than the lanthanide and Pt differed by up to a quarter, and small ones and their asymmetries by more.", "Any hyperfine field from the 4f moments of Sm is left out.", "The remaining notes are on the crystal's structure and ground state.", "A real form can lie above another if it is made at high pressure or temperature. DFT can also misrank two forms, as r²SCAN puts rutile above anatase, and hcp Co above bcc.", "Sm is calculated as trivalent, with its 4f electrons held in the core, so their moment and levels are left out. Its PAW file is pslibrary's, regenerated with an added f projector that was set by agreement with VASP.", "r²SCAN puts the magnetic metals Cr, Fe and Co too low in energy beside many of their compounds, so one that has been made can seem unstable, most of all where that element is among its competing phases.", "r²SCAN can give a metal moments that are too large, or that the real one lacks, and can choose the wrong order."], "caution": "Some of these results are doubtful; see the notes after them.", "structure": {"cell": {"a": 5.962, "b": 11.552, "c": 3.487}, "sites": [["Sm", "4g", 0.126, 0.1505, 0], ["Fe", "4g", 0.1267, 0.4172, 0], ["B", "4h", 0.0223, 0.6887, 0.5], ["B", "4h", 0.1115, 0.5459, 0.5], ["B", "4h", 0.1411, 0.9668, 0.5], ["B", "4h", 0.2223, 0.8178, 0.5]], "relaxed_in": "r²SCAN", "starting_structure": "a measured one from the Crystallography Open Database"}, "values": {"sites": {"Sm": {"Vzz_1e21_V_per_m2": null}, "Fe": {"Vzz_1e21_V_per_m2": 0.7, "asymmetry": 0.61}, "B1": {"Vzz_1e21_V_per_m2": 0.83, "asymmetry": 0.71, "Vzz_axis": "along c", "isotope": "11B", "quadrupole_coupling_size_MHz": 0.81, "highest_NQR_line_MHz": 0.437}, "B2": {"Vzz_1e21_V_per_m2": 1.01, "asymmetry": 0.06, "Vzz_axis": "along c", "isotope": "11B", "quadrupole_coupling_size_MHz": 0.989, "highest_NQR_line_MHz": 0.495}, "B3": {"Vzz_1e21_V_per_m2": 0.87, "asymmetry": 0.34, "Vzz_axis": "along c", "isotope": "11B", "quadrupole_coupling_size_MHz": 0.855, "highest_NQR_line_MHz": 0.435}, "B4": {"Vzz_1e21_V_per_m2": 0.61, "asymmetry": 0.47, "Vzz_axis": "along c", "isotope": "11B", "quadrupole_coupling_size_MHz": 0.598, "highest_NQR_line_MHz": 0.31}}}, "ground_state": {"method": "r²SCAN", "program": "our DFT code", "energy_above_hull_meV_per_atom": 34, "magnetic_order_without_4f_moments": "ferromagnetic", "kind_of_order_is_decided_in_this_method": false}, "notes_on_the_results": {"notes": ["In 10²¹ V/m², Vzz comes out as −3.54 (asymmetry 0.08) at Sm. That isn't given as a value, since the 4f electrons are frozen as a round shell, which leaves out their own gradient.", "By Löwdin's projections, B1's p orbital along the axis of Vzz holds 0.85 electrons, and the two across it 0.87 each on average; B2's p orbital along the axis of Vzz holds 0.88 electrons, and the two across it 0.88 each on average; B3's p orbital along the axis of Vzz holds 0.85 electrons, and the two across it 0.87 each on average. These counts move charge from anions to cations, so they compare only between sites with like neighbours, and to about 0.03 electron. In our tests an imbalance of under 0.2 electron followed the gradient poorly.", "At Fe, a coarser mesh of k-points may change the gradient by up to a quarter, or by 0.04 × 10²¹ V/m² where it is small.", "The remaining notes are on the crystal's structure and ground state.", "Another structure of this formula, one built by analogy with a form of SmNiB₄, in space group I4/mmm, lies 6 meV per atom below the crystal.", "The magnetic order is undecided, since the lowest states are too close to rank with confidence."]}, "run_times": {"this_property": ["Our DFT code, r²SCAN single point with electric field gradients, 2 runs (24 atoms, spin-polarised): 41 s (360 k-points) and 81 s (810 k-points) on 16 vCPUs (AMD EPYC).", "Our DFT code, r²SCAN single point (24 atoms, 360 k-points, spin-polarised): 75 s on 16 vCPUs (AMD EPYC).", "Together these used 53 vCPU-minutes."]}}